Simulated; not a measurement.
{"formula": "Ta2FeRh", "space_group": "P4/mmm", "property": "magnetocrystalline anisotropy and orbital moments", "method": {"name": "r²SCAN with spin–orbit coupling, in the projected form, by second variation, summed by tetrahedra", "program": "dft", "known_error": "On 20 ferromagnetic metals in our tests, given their measured structures and orders, it had the measured easy direction for 16 and the anisotropy constant within a factor of two for 10, but another order can reverse its sign. r²SCAN has no unique form for spins that can tilt. On 60 random magnets with small cells, in the DFT code but with smearing, older PAW data and coarser k-meshes, the spin–orbit part in its multicollinear form, which we trust less, differed from the projected form's by a median of 21%, and had the other sign for 6. In the projected form, second variation came within 10% of self-consistent runs for 56 of the 58 of those that had both."}, "notes": ["With so heavy an element, second variation can be a third off a self-consistent result.", "The anisotropy is for 0 K, and includes the dipolar energy. We haven't tested the orbital moments against measurements.", "The remaining notes are on the crystal's structure and ground state.", "r²SCAN puts the magnetic metals Cr, Fe and Co too low in energy beside many of their compounds, so one that has been made can seem unstable, most of all where that element is among its competing phases.", "r²SCAN can give a metal moments that are too large, or that the real one lacks, and can choose the wrong order."], "structure": {"cell": {"a": 2.993, "c": 6.747}, "sites": [["Ta", "2g", 0, 0, 0.2339], ["Fe", "1c", 0.5, 0.5, 0], ["Rh", "1d", 0.5, 0.5, 0.5]], "relaxed_in": "r²SCAN", "starting_structure": "a calculated one from the Alexandria database"}, "values": {"anisotropy_constant_MJ_per_m3": 3.68, "anisotropy_energy_meV_per_magnetic_atom": 1.4, "easy_axis": "c", "direction_is_clear_of_the_k_point_error": true, "orbital_moments_μB": {"spins along c": {"Ta": 0.007, "Fe": 0.066, "Rh": 0.007}, "spins along a": {"Ta": 0.013, "Fe": 0.054, "Rh": 0.016}}}, "ground_state": {"method": "r²SCAN", "program": "dft", "energy_above_hull_meV_per_atom": 105, "magnetic_order": "ferrimagnetic", "kind_of_order_is_decided_in_this_method": false}, "notes_on_the_results": {"notes": ["In the calculated order, spins are parallel out to 6.69 Å, and opposed in all of the Fe–Fe pairs at 6.75 Å and in all at 7.38 Å. The real crystal's pattern can be another.", "Spin–orbit coupling is added to the collinear state by second variation. In r²SCAN the spin moments within atomic spheres are Ta 0.14 and −0.07; Fe ±1.81; Rh 0.15 μB.", "The easy axis is c. Spins at right angles to it, along a, cost 1.39 meV per magnetic atom more, so K = 3.68 MJ/m³, to within about 0.13 from the k-points and how they are summed.", "In meV per magnetic atom, the energy along a less that along c is made of +1.43 from spin–orbit coupling in second variation with smearing, −0.01 from removing the smearing and −0.03 from the dipolar fields between the atoms (without a sample's shape). Half the change in each element's spin–orbit energy is Ta +1.53, Fe −0.07, Rh −0.10. That splits what two elements cause together equally between them, and would add up to the first part if second order were exact.", "Orbital moments are means over a site's atoms, projected on orthogonalised (Löwdin) atomic orbitals, in second variation, and positive where parallel to the atom's spin.", "The dipolar part is summed over the spin density of the run without spin–orbit coupling. It leaves out each atom's field on itself, taking an atom to be all the points that lie nearest to it.", "In its projected form, r²SCAN sees the spin density only along the direction that is being tested, so a tilt of the spins away from that direction has no exchange field.", "The finest k-mesh has 4,056 points. The directions' energies are summed on it by tetrahedra, which have no smearing but converge more slowly with the k-mesh. The density, the spin and orbital moments and the elements' shares have a Gaussian smearing of 0.1 eV. The PAW data and the cutoff, of 561 eV, are the defaults of the DFT code."]}, "run_times": {"this_property": ["r²SCAN single point (8 atoms, 507 k-points, spin-polarised): 1.7 min on 4 vCPUs (Intel Xeon).", "NumPy and SciPy, dipolar sum over the spin density: 9 s on 4 vCPUs (Intel Xeon).", "r²SCAN single point with force-theorem magnetic anisotropy, continued from the converged state (8 atoms, 507 k-points, 4,056-point k-mesh for the non-self-consistent bands, spin-polarised): 13 min on 4 vCPUs (Intel Xeon).", "Together these used 59 vCPU-minutes."]}}